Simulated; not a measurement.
{"formula": "Sc3Co2RuSn3", "space_group": "P-62m", "property": "a calculation that gave no result", "of": {"calculation": "magnetocrystalline anisotropy", "settings": {"functional": "r2SCAN", "self-consistent": false}}, "method": {"name": "magnetocrystalline anisotropy, for the crystal as relaxed in r²SCAN", "program": "dft"}, "notes": ["The remaining notes are on the crystal's structure and ground state.", "r²SCAN puts the magnetic metals Cr, Fe and Co too low in energy beside many of their compounds, so one that has been made can seem unstable, most of all where that element is among its competing phases.", "r²SCAN can give a metal moments that are too large, or that the real one lacks, and can choose the wrong order."], "caution": "The crystal's structure or ground state is in some doubt; see the notes after the results.", "structure": {"cell": {"a": 7.46, "c": 3.364}, "sites": [["Sc", "3f", 0.3867, 0, 0], ["Co", "2d", "1/3", "2/3", 0.5], ["Ru", "1a", 0, 0, 0], ["Sn", "3g", 0.7127, 0, 0.5]], "relaxed_in": "r²SCAN", "starting_structure": "a calculated one from the Alexandria database"}, "ground_state": {"method": "r²SCAN", "program": "dft", "energy_above_hull_meV_per_atom": 63, "magnetic_order": "antiferromagnetic"}, "notes_on_the_results": {"notes": ["The anisotropy is not settled, since the spins' response to spin–orbit coupling comes out unstable. An unstable response may be the method's fault, or the calculated collinear order may be no minimum.", "The remaining notes are on the crystal's structure and ground state.", "In its magnetic order, a distortion shifts atoms by up to 0.02 Å, which is averaged out in the structure that is given."]}, "run_times": {"this_calculation": ["r²SCAN single point with force-theorem magnetic anisotropy, stopped by an error, 3 runs (18 atoms, 165 k-points, spin-polarised): 4.0 to 6.8 min each on 16 vCPUs (AMD EPYC), summing to 15 min."]}}